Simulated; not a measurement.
{"formula": "Nb2AsS10", "space_group": "P2_12_12", "property": "electric field gradients and quadrupole couplings", "method": {"name": "r²SCAN+rVV10", "program": "dft", "known_error": "In our tests on 74 crystals, 83 quadrupole couplings of various elements lay typically 10% from the measured ones, and within 25% four times in five, though small ones can be far off."}, "notes": ["The gradients are for atoms at rest. Vzz is the tensor's principal value of largest size. A coupling is the size of eQVzz/h, for the isotope's tabulated quadrupole moment Q (Stone, IAEA, INDC(NDS)-0833, 2021). A site's number counts its element's sites in the structure's order.", "The remaining notes are on the crystal's structure and ground state.", "The gap in r²SCAN+rVV10 is typically 20 to 30% too narrow, by our tests."], "caution": "Some of these results are doubtful; see the notes after them.", "values": {"sites": {"Nb1": {"Vzz_1e21_V_per_m2": -5.09, "asymmetry": 0.65, "isotope": "93Nb", "quadrupole_coupling_size_MHz": 39.4, "highest_NQR_line_MHz": 6.34}, "Nb2": {"Vzz_1e21_V_per_m2": -4.87, "asymmetry": 0.94, "isotope": "93Nb", "quadrupole_coupling_size_MHz": 37.7, "highest_NQR_line_MHz": 5.81}, "As": {"Vzz_1e21_V_per_m2": -6.09, "asymmetry": 0.92, "Vzz_axis": "along a", "isotope": "75As", "quadrupole_coupling_size_MHz": 45.8, "highest_NQR_line_MHz": 25.9}, "S1": {"Vzz_1e21_V_per_m2": 17.0, "asymmetry": 0.03, "isotope": "33S", "quadrupole_coupling_size_MHz": 28.5, "highest_NQR_line_MHz": 14.2}, "S2": {"Vzz_1e21_V_per_m2": 21.9, "asymmetry": 0.29, "isotope": "33S", "quadrupole_coupling_size_MHz": 36.7, "highest_NQR_line_MHz": 18.6}, "S3": {"Vzz_1e21_V_per_m2": 19.2, "asymmetry": 0.4, "isotope": "33S", "quadrupole_coupling_size_MHz": 32.2, "highest_NQR_line_MHz": 16.5}, "S4": {"Vzz_1e21_V_per_m2": -24.2, "asymmetry": 0.65, "isotope": "33S", "quadrupole_coupling_size_MHz": 40.7, "highest_NQR_line_MHz": 21.7}, "S5": {"Vzz_1e21_V_per_m2": 20.4, "asymmetry": 0.67, "isotope": "33S", "quadrupole_coupling_size_MHz": 34.2, "highest_NQR_line_MHz": 18.3}, "S6": {"Vzz_1e21_V_per_m2": 19.2, "asymmetry": 0.09, "isotope": "33S", "quadrupole_coupling_size_MHz": 32.2, "highest_NQR_line_MHz": 16.1}, "S7": {"Vzz_1e21_V_per_m2": 19.6, "asymmetry": 0.17, "isotope": "33S", "quadrupole_coupling_size_MHz": 32.9, "highest_NQR_line_MHz": 16.5}, "S8": {"Vzz_1e21_V_per_m2": 20.4, "asymmetry": 0.68, "isotope": "33S", "quadrupole_coupling_size_MHz": 34.2, "highest_NQR_line_MHz": 18.3}, "S9": {"Vzz_1e21_V_per_m2": 19.7, "asymmetry": 0.17, "isotope": "33S", "quadrupole_coupling_size_MHz": 33.1, "highest_NQR_line_MHz": 16.6}, "S10": {"Vzz_1e21_V_per_m2": 19.2, "asymmetry": 0.08, "isotope": "33S", "quadrupole_coupling_size_MHz": 32.3, "highest_NQR_line_MHz": 16.2}}}, "structure": {"cell": {"a": 13.065, "b": 14.079, "c": 7.203}, "sites": [["Nb", "4c", 0.0834, 0.2458, 0.434], ["Nb", "4c", 0.2092, 0.7484, 0.4346], ["As", "4c", 0.0598, 0.6549, 0.1092], ["S", "4c", 0.0604, 0.6205, 0.4045], ["S", "4c", 0.0655, 0.874, 0.3892], ["S", "4c", 0.0639, 0.8114, 0.6451], ["S", "4c", 0.0716, 0.5283, 0.9149], ["S", "4c", 0.0777, 0.2647, 0.0735], ["S", "4c", 0.1516, 0.3566, 0.6719], ["S", "4c", 0.1713, 0.11, 0.5917], ["S", "4c", 0.2001, 0.7311, 0.0725], ["S", "4c", 0.2013, 0.3842, 0.41], ["S", "4c", 0.222, 0.1346, 0.3292]], "relaxed_in": "r²SCAN+rVV10", "starting_structure": "a guess, made by putting other elements into another crystal's structure, and relaxing or resizing it with learned potentials"}, "ground_state": {"method": "r²SCAN+rVV10", "program": "dft", "energy_above_hull_meV_per_atom": 37, "magnetic_order": "none"}, "notes_on_the_results": {"notes": ["By Löwdin's projections, As's p orbital along the axis of Vzz holds 0.92 electrons, and the two across it 0.91 each on average. These counts move charge from anions to cations, so they compare only between sites with like neighbours, and to about 0.03 electron. In our tests an imbalance of under 0.2 electron followed the gradient poorly.", "Where the asymmetry is near 1, Vzz's sign and axis say little."]}, "run_times": {"this_property": ["r²SCAN+rVV10 single point with electric field gradients (52 atoms, 45 k-points): 57 s on 16 vCPUs (Intel Xeon).", "r²SCAN+rVV10 single point (52 atoms, 45 k-points): 2.9 min on 16 vCPUs (Intel Xeon).", "Together these used 61 vCPU-minutes."]}}